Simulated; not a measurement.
{"material": "Bi(0001) on BeO(11−20) (wurtzite structure)", "family": "metal films on oxides and halides", "design": {"metal": "Bi(0001)", "substrate": "BeO(11-20)"}, "interface": "Bi(0001) on BeO(11−20) (wurtzite structure)", "metal_structure": "α-arsenic", "model": "A clean film on a clean face, at 0 K. It is strained to a common cell with at least six of its atoms to a layer, and never to a smaller one or a multiple of that, even where the two lattices match, so it usually meets the face at many different sites. The work of adhesion is the work to part them, or twice the metal's surface energy if that is less. The contact angle follows from it by the Young–Dupré equation.", "method": "r²SCAN+rVV10 with PAW, in the DFT code. The learned potential PET-MAD searched for the face's reconstruction and the film's placing, and DFT relaxed the lowest that it found, with the ceramic's lower half held and the film's outer layers rigid. There is no dipole correction. Each material's crystal, the ceramic's surface energy and the metal's were calculated once beforehand, and aren't among this design's timed runs. The crystals are from the DFT code, and a surface energy whose method isn't given above is from the DFT code.", "check_against_measurements": {"summary": "The work of adhesion was compared with published wetting, mostly read at second hand (Harding 1970, Ogino 1973, Li 1992, Gladkikh 2015, and others). Nearly all is of liquid drops, whose works were divided by 0.78, the median ratio of the liquids' measured tensions to the calculated surface energies. On 46 pairs, changes were 0.73 J/m² off, against 0.84 for predicting none, but changes of substrate alone were no better than predicting none, and Fe, Co and Ni on silica came out about 1 J/m² too low. So the least change is supported only for a change of metal. A single contact angle, fitted to all pairs, does better, at 0.60. Pairs that reacted in the laboratory were left out, though some are allowed here, such as Ti on MgO. The angle was not scored, and the height and the barrier are unchecked. Three pairs that were found later, on Y₂O₃ and BaTiO₃, were missed by 0.4 to 0.6 J/m², and leave those figures nearly as they are. Only 16 of the listed crystals were compared, so the rest are unchecked, as are films of Sb, Bi and compounds.", "properties": {"work of adhesion": {"bar": "missed, with an error in a change of 0.73 J/m² where at most 0.45 was allowed, and 73% of signs right where 80% were needed", "least_change_taken_as_resolved": "0.8 J/m²"}}, "failed": {"a work of adhesion's change between two substrates": "an error in a change of 0.68 J/m², against a bar of 0.45 and 0.60 for predicting no change"}}, "warnings": ["There is no spin–orbit coupling, which weakens the bonds of metallic bismuth, and lowers the conduction edge of a compound of lead or bismuth."], "work_of_adhesion_J_per_m2": 0.26, "work_to_part_J_per_m2": 0.26, "work_to_part_before_sides_relax_J_per_m2": 0.27, "work_to_part_by_PET_MAD_J_per_m2": 0.13, "given_back_as_sides_relax_J_per_m2": {"film": 0.0, "ceramic": 0.0}, "contact_angle_degrees": 99, "metal_surface_energy_J_per_m2": 0.31, "ceramic_surface_energy_mean_of_both_faces_J_per_m2": 1.84, "first_layer_above_highest_ceramic_atom_angstrom": 3.14, "first_layer_to_nearest_ceramic_atom": {"Bi–Be": {"least_angstrom": 3.41, "mean_angstrom": 3.58, "film_atoms": 6, "film_atoms_near_the_least": 6, "near_means_within_angstrom": 0.35}, "Bi–O": {"least_angstrom": 3.26, "mean_angstrom": 3.45, "film_atoms": 6, "film_atoms_near_the_least": 5, "near_means_within_angstrom": 0.35}}, "in_the_top_angstrom_of_a_cell_of_the_bare_face": "2 O and 2 Be", "area_angstrom2": 101.5, "film_principal_strains": [-0.0095, -0.035], "angle_as_laid_between_film_shortest_in_plane_bond_and_face_shortest_repeat_degrees": 0.0, "k_mesh": [6, 1, 1], "electron_barrier_with_HSE06_edges_eV": 4.89, "ceramic_HSE06_gap_on_its_mesh_eV": 9.62, "barrier_range_over_the_middle_atoms_eV": 0.22, "barrier_definition": "The bulk's HSE06 conduction edge, lined up on the electrostatic potential at the slab's middle atoms, less the slab's r²SCAN+rVV10 Fermi level. The range is the span of those atoms' line-ups. That span is between single sites of a thin, relaxed slab, and isn't the mean's error. In 173 test designs the innermost atoms alone moved the mean by at most about 0.25 eV.", "crystals": ["Bi is indexed in R-3m, with a = 4.521 Å, c = 12.034 Å, as DFT relaxed it. It started from the Crystallography Open Database's entry 9009658, which PET-MAD relaxed first."], "structure_relaxed_by_PET_MAD": {"cell_angstrom": [[0.0, 4.362, 0.0], [-23.267, 0.0, 0.0], [0.0, 0.0, 32.369]], "elements": ["Be", "Be", "Be", "Be", "Be", "O", "O", "O", "O", "O", "Be", "Be", "Be", "Be", "Be", "O", "O", "O", "O", "O", "Be", "Be", "Be", "Be", "Be", "Be", "Be", "Be", "Be", "Be", "O", "O", "O", "O", "O", "O", "O", "O", "O", "O", "Be", "Be", "Be", "Be", "Be", "O", "O", "O", "O", "O", "Be", "Be", "Be", "Be", "Be", "O", "O", "O", "O", "O", "Be", "Be", "Be", "Be", "Be", "Be", "Be", "Be", "Be", "Be", "O", "O", "O", "O", "O", "O", "O", "O", "O", "O", "Be", "Be", "Be", "Be", "Be", "Be", "Be", "Be", "Be", "Be", "O", "O", "O", "O", "O", "O", "O", "O", "O", "O", "Be", "Be", "Be", "Be", "Be", "O", "O", "O", "O", "O", "Be", "Be", "Be", "Be", "Be", "O", "O", "O", "O", "O", "Be", "Be", "Be", "Be", "Be", "Be", "Be", "Be", "Be", "Be", "O", "O", "O", "O", "O", "O", "O", "O", "O", "O", "Bi", "Bi", "Bi", "Bi", "Bi", "Bi", "Bi", "Bi", "Bi", "Bi", "Bi", "Bi", "Bi", "Bi", "Bi", "Bi", "Bi", "Bi", "Bi", "Bi", "Bi", "Bi", "Bi", "Bi", "Bi", "Bi", "Bi", "Bi", "Bi", "Bi", "Bi", "Bi", "Bi", "Bi", "Bi", "Bi"], "positions_angstrom": [[-1.718, 2.07, 5.68], [-6.371, 2.07, 5.68], [-11.025, 2.07, 5.68], [-15.678, 2.07, 5.68], [-20.332, 2.07, 5.68], [-1.571, 0.567, 5.5], [-6.225, 0.567, 5.5], [-10.878, 0.567, 5.5], [-15.532, 0.567, 5.5], [-20.185, 0.567, 5.5], [-2.934, 4.251, 5.682], [-7.588, 4.251, 5.682], [-12.241, 4.251, 5.682], [-16.894, 4.251, 5.682], [-21.548, 4.251, 5.682], [-3.082, 2.748, 5.502], [-7.736, 2.748, 5.502], [-12.389, 2.748, 5.502], [-17.042, 2.748, 5.502], [-21.696, 2.748, 5.502], [-0.76, -0.0, 6.768], [-5.413, -0.0, 6.768], [-10.066, -0.0, 6.768], [-14.72, -0.0, 6.768], [-19.373, -0.0, 6.768], [-3.893, 2.181, 6.768], [-8.547, 2.181, 6.768], [-13.2, 2.181, 6.768], [-17.854, 2.181, 6.768], [-22.507, 2.181, 6.768], [-0.779, 2.714, 6.8], [-5.433, 2.714, 6.8], [-10.086, 2.714, 6.8], [-14.74, 2.714, 6.8], [-19.393, 2.714, 6.8], [-3.874, 0.533, 6.801], [-8.527, 0.533, 6.801], [-13.181, 0.533, 6.801], [-17.834, 0.533, 6.801], [-22.488, 0.533, 6.801], [-1.554, 2.173, 8.177], [-6.208, 2.173, 8.177], [-10.861, 2.173, 8.177], [-15.515, 2.173, 8.177], [-20.168, 2.173, 8.177], [-1.545, 0.528, 8.163], [-6.198, 0.528, 8.163], [-10.852, 0.528, 8.163], [-15.505, 0.528, 8.163], [-20.158, 0.528, 8.163], [-3.098, 4.354, 8.178], [-7.752, 4.354, 8.178], [-12.405, 4.354, 8.178], [-17.058, 4.354, 8.178], [-21.712, 4.354, 8.178], [-3.108, 2.708, 8.164], [-7.762, 2.708, 8.164], [-12.415, 2.708, 8.164], [-17.069, 2.708, 8.164], [-21.722, 2.708, 8.164], [-0.776, 4.357, 9.509], [-5.429, 4.357, 9.509], [-10.082, 4.357, 9.509], [-14.736, 4.357, 9.509], [-19.389, 4.357, 9.509], [-3.878, 2.176, 9.509], [-8.531, 2.176, 9.509], [-13.185, 2.176, 9.509], [-17.838, 2.176, 9.509], [-22.492, 2.176, 9.509], [-0.776, 2.71, 9.509], [-5.429, 2.71, 9.509], [-10.082, 2.71, 9.509], [-14.736, 2.71, 9.509], [-19.389, 2.71, 9.509], [-3.878, 0.528, 9.509], [-8.531, 0.528, 9.509], [-13.185, 0.528, 9.509], [-17.838, 0.528, 9.509], [-22.492, 0.528, 9.509], [-3.1, 4.354, 10.83], [-7.752, 4.354, 10.834], [-12.405, 4.354, 10.83], [-17.06, 4.354, 10.832], [-21.712, 4.353, 10.831], [-1.556, 2.173, 10.829], [-6.209, 2.172, 10.832], [-10.86, 2.173, 10.83], [-15.516, 2.173, 10.83], [-20.169, 2.173, 10.832], [-3.108, 2.709, 10.863], [-7.761, 2.708, 10.864], [-12.413, 2.71, 10.862], [-17.069, 2.709, 10.865], [-21.722, 2.709, 10.864], [-1.547, 0.528, 10.863], [-6.199, 0.528, 10.865], [-10.852, 0.528, 10.865], [-15.506, 0.528, 10.862], [-20.16, 0.527, 10.864], [-3.896, 2.18, 12.245], [-8.544, 2.181, 12.248], [-13.201, 2.181, 12.243], [-17.856, 2.18, 12.25], [-22.508, 2.18, 12.247], [-3.875, 0.534, 12.22], [-8.525, 0.533, 12.225], [-13.18, 0.535, 12.219], [-17.836, 0.533, 12.221], [-22.49, 0.533, 12.221], [-0.759, 4.361, 12.244], [-5.415, 4.362, 12.25], [-10.064, 4.361, 12.25], [-14.72, 4.362, 12.244], [-19.375, 4.361, 12.249], [-0.781, 2.715, 12.22], [-5.434, 2.714, 12.223], [-10.084, 2.714, 12.221], [-14.739, 2.715, 12.219], [-19.395, 2.714, 12.224], [-2.93, 4.247, 13.313], [-7.582, 4.249, 13.329], [-12.233, 4.249, 13.313], [-16.89, 4.245, 13.315], [-21.544, 4.246, 13.319], [-1.727, 2.068, 13.313], [-6.374, 2.067, 13.329], [-11.028, 2.064, 13.315], [-15.685, 2.067, 13.314], [-20.34, 2.066, 13.324], [-3.083, 2.748, 13.525], [-7.733, 2.748, 13.532], [-12.386, 2.748, 13.524], [-17.041, 2.747, 13.53], [-21.7, 2.746, 13.531], [-1.574, 0.567, 13.527], [-6.222, 0.566, 13.537], [-10.878, 0.566, 13.532], [-15.533, 0.566, 13.524], [-20.19, 0.565, 13.529], [-31.788, 5.028, 16.775], [-27.92, 2.848, 16.744], [-24.015, 5.02, 16.768], [-20.139, 2.846, 16.849], [-16.276, 5.032, 16.902], [-35.666, 2.846, 16.868], [-33.059, 2.847, 18.448], [-29.21, 5.028, 18.401], [-25.352, 2.842, 18.396], [-21.471, 5.025, 18.467], [-17.592, 2.851, 18.533], [-36.96, 5.029, 18.528], [-34.523, 5.043, 21.245], [-30.645, 2.862, 21.245], [-26.767, 5.043, 21.245], [-22.889, 2.862, 21.245], [-19.011, 5.043, 21.245], [-15.133, 2.862, 21.245], [-31.938, 5.043, 22.858], [-28.06, 2.862, 22.858], [-24.182, 5.043, 22.858], [-20.304, 2.862, 22.858], [-16.426, 5.043, 22.858], [-35.815, 2.862, 22.858], [-33.23, 2.862, 25.256], [-29.352, 5.043, 25.256], [-25.474, 2.862, 25.256], [-21.596, 5.043, 25.256], [-17.719, 2.862, 25.256], [-37.108, 5.043, 25.256], [-34.523, 5.043, 26.869], [-30.645, 2.862, 26.869], [-26.767, 5.043, 26.869], [-22.889, 2.862, 26.869], [-19.011, 5.043, 26.869], [-15.133, 2.862, 26.869]]}, "structure_relaxed_by_DFT": {"cell_angstrom": [[0.0, 4.362, 0.0], [-23.267, 0.0, 0.0], [0.0, 0.0, 32.369]], "elements": ["Be", "Be", "Be", "Be", "Be", "O", "O", "O", "O", "O", "Be", "Be", "Be", "Be", "Be", "O", "O", "O", "O", "O", "Be", "Be", "Be", "Be", "Be", "Be", "Be", "Be", "Be", "Be", "O", "O", "O", "O", "O", "O", "O", "O", "O", "O", "Be", "Be", "Be", "Be", "Be", "O", "O", "O", "O", "O", "Be", "Be", "Be", "Be", "Be", "O", "O", "O", "O", "O", "Be", "Be", "Be", "Be", "Be", "Be", "Be", "Be", "Be", "Be", "O", "O", "O", "O", "O", "O", "O", "O", "O", "O", "Be", "Be", "Be", "Be", "Be", "Be", "Be", "Be", "Be", "Be", "O", "O", "O", "O", "O", "O", "O", "O", "O", "O", "Be", "Be", "Be", "Be", "Be", "O", "O", "O", "O", "O", "Be", "Be", "Be", "Be", "Be", "O", "O", "O", "O", "O", "Be", "Be", "Be", "Be", "Be", "Be", "Be", "Be", "Be", "Be", "O", "O", "O", "O", "O", "O", "O", "O", "O", "O", "Bi", "Bi", "Bi", "Bi", "Bi", "Bi", "Bi", "Bi", "Bi", "Bi", "Bi", "Bi", "Bi", "Bi", "Bi", "Bi", "Bi", "Bi", "Bi", "Bi", "Bi", "Bi", "Bi", "Bi", "Bi", "Bi", "Bi", "Bi", "Bi", "Bi", "Bi", "Bi", "Bi", "Bi", "Bi", "Bi"], "positions_angstrom": [[-1.718, 2.07, 5.68], [-6.371, 2.07, 5.68], [-11.025, 2.07, 5.68], [-15.678, 2.07, 5.68], [-20.332, 2.07, 5.68], [-1.571, 0.567, 5.5], [-6.225, 0.567, 5.5], [-10.878, 0.567, 5.5], [-15.532, 0.567, 5.5], [-20.185, 0.567, 5.5], [-2.934, 4.251, 5.682], [-7.588, 4.251, 5.682], [-12.241, 4.251, 5.682], [-16.894, 4.251, 5.682], [-21.548, 4.251, 5.682], [-3.082, 2.748, 5.502], [-7.736, 2.748, 5.502], [-12.389, 2.748, 5.502], [-17.042, 2.748, 5.502], [-21.696, 2.748, 5.502], [-0.76, 0.0, 6.768], [-5.413, 0.0, 6.768], [-10.066, 0.0, 6.768], [-14.72, 0.0, 6.768], [-19.373, 0.0, 6.768], [-3.893, 2.181, 6.768], [-8.547, 2.181, 6.768], [-13.2, 2.181, 6.768], [-17.854, 2.181, 6.768], [-22.507, 2.181, 6.768], [-0.779, 2.714, 6.8], [-5.433, 2.714, 6.8], [-10.086, 2.714, 6.8], [-14.74, 2.714, 6.8], [-19.393, 2.714, 6.8], [-3.874, 0.533, 6.801], [-8.527, 0.533, 6.801], [-13.181, 0.533, 6.801], [-17.834, 0.533, 6.801], [-22.488, 0.533, 6.801], [-1.554, 2.173, 8.177], [-6.208, 2.173, 8.177], [-10.861, 2.173, 8.177], [-15.515, 2.173, 8.177], [-20.168, 2.173, 8.177], [-1.545, 0.528, 8.163], [-6.198, 0.528, 8.163], [-10.852, 0.528, 8.163], [-15.505, 0.528, 8.163], [-20.158, 0.528, 8.163], [-3.098, 4.354, 8.178], [-7.752, 4.354, 8.178], [-12.405, 4.354, 8.178], [-17.058, 4.354, 8.178], [-21.712, 4.354, 8.178], [-3.108, 2.708, 8.164], [-7.762, 2.708, 8.164], [-12.415, 2.708, 8.164], [-17.069, 2.708, 8.164], [-21.722, 2.708, 8.164], [-0.776, 4.357, 9.509], [-5.429, 4.357, 9.509], [-10.082, 4.357, 9.509], [-14.736, 4.357, 9.509], [-19.389, 4.357, 9.509], [-3.878, 2.176, 9.509], [-8.531, 2.176, 9.509], [-13.185, 2.176, 9.509], [-17.838, 2.176, 9.509], [-22.492, 2.176, 9.509], [-0.776, 2.71, 9.509], [-5.429, 2.71, 9.509], [-10.082, 2.71, 9.509], [-14.736, 2.71, 9.509], [-19.389, 2.71, 9.509], [-3.878, 0.528, 9.509], [-8.531, 0.528, 9.509], [-13.185, 0.528, 9.509], [-17.838, 0.528, 9.509], [-22.492, 0.528, 9.509], [-3.102, 4.355, 10.837], [-7.753, 4.356, 10.848], [-12.402, 4.355, 10.836], [-17.063, 4.356, 10.844], [-21.711, 4.356, 10.841], [-1.556, 2.173, 10.836], [-6.209, 2.174, 10.844], [-10.856, 2.174, 10.84], [-15.518, 2.174, 10.837], [-20.166, 2.175, 10.847], [-3.109, 2.707, 10.852], [-7.762, 2.707, 10.856], [-12.411, 2.707, 10.846], [-17.071, 2.707, 10.856], [-21.721, 2.707, 10.853], [-1.548, 0.526, 10.848], [-6.2, 0.526, 10.855], [-10.849, 0.526, 10.856], [-15.508, 0.526, 10.849], [-20.158, 0.526, 10.856], [-3.896, 2.178, 12.248], [-8.538, 2.18, 12.259], [-13.199, 2.177, 12.234], [-17.855, 2.18, 12.261], [-22.506, 2.179, 12.247], [-3.88, 0.529, 12.213], [-8.526, 0.53, 12.228], [-13.18, 0.529, 12.208], [-17.836, 0.529, 12.226], [-22.492, 0.53, 12.215], [-0.762, 4.358, 12.239], [-5.421, 4.36, 12.255], [-10.062, 4.36, 12.257], [-14.719, 4.359, 12.238], [-19.378, 4.362, 12.261], [-0.779, 2.71, 12.21], [-5.432, 2.71, 12.221], [-10.08, 2.71, 12.22], [-14.737, 2.711, 12.209], [-19.395, 2.711, 12.23], [-2.948, 4.247, 13.331], [-7.6, 4.257, 13.379], [-12.249, 4.251, 13.332], [-16.898, 4.251, 13.353], [-21.564, 4.251, 13.347], [-1.711, 2.069, 13.332], [-6.356, 2.072, 13.364], [-11.016, 2.066, 13.338], [-15.667, 2.068, 13.335], [-20.328, 2.075, 13.372], [-3.074, 2.743, 13.507], [-7.727, 2.745, 13.523], [-12.384, 2.744, 13.488], [-17.03, 2.745, 13.519], [-21.706, 2.746, 13.513], [-1.584, 0.562, 13.493], [-6.222, 0.564, 13.522], [-10.886, 0.563, 13.519], [-15.524, 0.563, 13.498], [-20.199, 0.564, 13.52], [-31.824, 5.017, 16.567], [-27.957, 2.844, 16.568], [-23.986, 5.027, 16.633], [-20.106, 2.839, 16.686], [-16.319, 5.026, 16.782], [-35.738, 2.845, 16.743], [-33.09, 2.837, 18.264], [-29.264, 5.023, 18.235], [-25.378, 2.846, 18.241], [-21.449, 5.022, 18.323], [-17.623, 2.843, 18.434], [-37.012, 5.026, 18.427], [-34.509, 5.027, 20.921], [-30.631, 2.846, 20.921], [-26.754, 5.027, 20.921], [-22.876, 2.846, 20.921], [-18.998, 5.027, 20.921], [-15.12, 2.846, 20.921], [-31.924, 5.027, 22.534], [-28.046, 2.846, 22.534], [-24.168, 5.027, 22.534], [-20.29, 2.846, 22.534], [-16.412, 5.027, 22.534], [-35.802, 2.846, 22.534], [-33.217, 2.846, 24.932], [-29.339, 5.027, 24.932], [-25.461, 2.846, 24.932], [-21.583, 5.027, 24.932], [-17.705, 2.846, 24.932], [-37.095, 5.027, 24.932], [-34.509, 5.027, 26.545], [-30.631, 2.846, 26.545], [-26.754, 5.027, 26.545], [-22.876, 2.846, 26.545], [-18.998, 5.027, 26.545], [-15.12, 2.846, 26.545]]}, "run_times": ["search of a film's placings with PET-MAD (176 atoms): 117 s on 16 vCPUs (AMD EPYC).", "r²SCAN+rVV10 relaxation of a slab, 5 runs (36 to 176 atoms): 24 to 224 s each on 16 vCPUs (AMD EPYC).", "r²SCAN+rVV10 relaxation of a joined cell (176 atoms): 320 s on 16 vCPUs (AMD EPYC).", "r²SCAN+rVV10 relaxation of a bare slab, 2 runs (140 atoms): 77 to 84 s each on 16 vCPUs (AMD EPYC).", "r²SCAN+rVV10 relaxation of a bare film in the DFT code, 2 runs (36 atoms): 92 to 231 s each on 16 vCPUs (Intel Xeon).", "r²SCAN+rVV10 single point of a crystal (4 atoms): 3 s on 16 vCPUs (AMD EPYC).", "HSE06 single point of a crystal (4 atoms): 8 s on 16 vCPUs (AMD EPYC).", "r²SCAN+rVV10 single point of a joined cell (176 atoms): 81 s on 16 vCPUs (Intel Xeon)."]}